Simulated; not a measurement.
{"material": "amorphous SiO₂/largely crystalline HfO₂ with an oxide layer of Nb", "family": "dipole layers between amorphous silica and largely crystalline hafnia", "design": {"dopant": "Nb", "codopant": null, "share": 50}, "added_cations_1e14_per_cm2": {"Nb": 7.26}, "method": "Learned potentials made this structure. NEP89 quenched the two films, and PET-MAD relaxed them, and then, with every mass set to 25 u, melted the middle of the stack at 5000 K, held it at 3200 K for 4.5 ps, cooled it to 1400 K in 9 ps and then to 100 K, and relaxed it. r²SCAN at 500 eV (PAW, Γ point, dipole correction) then relaxed it for up to 12 steps, towards 0.12 eV/Å. Atoms tagged 0 stayed where the potentials put them, and those tagged 2 moved as one body. The undoped stacks' and crystalline oxides' values were calculated beforehand in the DFT code, with the same PAW files. A threshold shift is the vacuum step of a blank, which is the same stack with a layer of HfO₂, less this stack's.", "check_against_measurements": "This method missed its check: for six elements, differences between mean shifts were 0.32 V off, where 0.25 was allowed and predicting no change gives 0.44. That supports a large change's direction, and not its size. The other quantities are unchecked. No measured shift was compared for Nb.", "limits": "There is no silicon channel, gate metal or fixed charge, and the layer was put at the interface by hand. The potentials have no explicit long-range electrostatics. PET-MAD's energies favour large dipoles more than r²SCAN's do, so it probably exaggerates differences between layers. The slab's free faces can set its gap. The melt's height is fixed by an assumed volume for each oxide, which the added thickness mostly repeats.", "note": "This is one small glass. Its step scatters from glass to glass by 0.6 to 1.2 V, depending on the layer, so only the mean of many is a prediction. A state's shares are as the DFT code divides it among the atoms, and another division would give other shares.", "zero_of_the_shifts": "The blank only adds HfO₂ to HfO₂, which should shift nothing, yet its vacuum step lies 0.26 ± 0.05 V from that of the stack with no layer, for an unknown cause. So the zero of these shifts is unsure by about that much, and those from the blank were mostly more negative than the measured ones. This layer's mean shift is negative from the blank and positive from the stack with no layer, so the calculation doesn't show which way it moves a threshold.", "threshold_shift_of_all_cells_V": {"mean": -0.194, "standard_error": 0.054, "cells": 128, "mean_from_the_stack_with_no_layer": 0.071}, "r2SCAN": {"vacuum_step_hafnia_less_silica_eV": -0.64, "slab_gap_eV": 2.729, "highest_filled_state_shares": {"O": 0.93, "Si": 0.0, "Hf": 0.06, "Nb": 0.01}, "lowest_empty_state_shares": {"O": 0.3, "Si": 0.01, "Hf": 0.01, "Nb": 0.67}, "threshold_shift_V": -0.626, "largest_force_left_eV_per_angstrom": 0.105, "dopants": {"Nb": {"effective_coordination_number": 4.54, "oxygen_bond_angstrom": 1.915, "share_of_its_oxygens_on_Si": 0.29, "share_of_its_oxygens_on_Hf": 0.59}}, "Si_O_Si_bridges": 42, "oxygens_on_one_Si": 12, "O_O_bonds": 0}, "structure_from_the_learned_potentials": {"cell_angstrom": [10.5, 10.5, 30.0], "elements": "O O Si O O O O O O Si Si O Si Si Si O O O Si O O O Si O O O Si Si O O Si O O O Si O Si O O Si O O O O O Si O Si O Si Si O O Si Si Si O O O O O Si O O O O Si Si O O O O Hf O O Hf Hf O O Hf O O O Hf O O O O O O O O O Hf O O O Hf Hf O O Hf O Hf O O Hf O Hf O Hf O O O Hf O Hf Hf O O O O O Hf Hf O Hf Hf Hf Hf O O O O O O Hf O O O O Hf O O Nb O O O Nb O Nb O Nb O O O O O O Nb O O O Nb Nb O O O O Nb O O", "tags": "0111101110000010111110111110000101101110001000100110001101101110110101012112212111112221121122221122211112222121211112222211211211111122112222221111111111111111111111111111", "positions_angstrom": [[4.499, 5.243, 8.177], [1.84, 2.921, 10.028], [3.146, 2.933, 10.991], [4.025, 3.543, 19.5], [8.838, 8.512, 13.222], [5.368, 9.921, 8.007], [6.03, 7.958, 13.462], [9.792, 10.483, 11.92], [0.097, 5.584, 10.231], [0.792, 3.009, 8.827], [7.914, 2.068, 6.553], [8.447, 5.785, 8.686], [2.76, 0.124, 5.813], [0.438, 2.083, 6.042], [8.987, 5.715, 10.202], [2.792, 8.955, 5.399], [1.814, 5.185, 12.334], [8.574, 7.003, 11.104], [8.386, 5.421, 14.704], [8.477, 4.415, 11.059], [7.104, 9.002, 15.874], [0.823, 3.657, 5.658], [3.236, 0.08, 10.992], [6.104, 0.842, 10.006], [7.106, 10.297, 12.177], [8.113, 1.903, 11.103], [0.452, 1.049, 12.26], [3.788, 9.513, 8.2], [1.086, 4.467, 8.109], [6.609, 2.054, 5.548], [2.963, 7.455, 6.23], [5.041, 6.764, 10.468], [4.731, 3.863, 5.923], [5.9, 2.254, 12.328], [4.028, 5.641, 9.739], [4.02, 1.155, 5.394], [1.326, 6.136, 11.149], [0.617, 1.293, 13.883], [4.257, 9.783, 11.994], [8.201, 5.135, 7.229], [9.337, 1.757, 5.8], [6.716, 5.608, 6.66], [9.338, 5.091, 15.947], [8.079, 3.522, 7.257], [2.84, 0.066, 7.432], [6.01, 0.874, 8.422], [4.061, 4.204, 10.554], [5.057, 2.26, 6.08], [9.622, 5.495, 6.459], [9.231, 2.993, 10.888], [6.738, 1.196, 11.421], [3.342, 8.028, 7.707], [1.396, 0.926, 5.352], [5.08, 5.308, 6.648], [9.97, 0.83, 15.042], [9.49, 7.248, 12.453], [7.493, 1.018, 7.744], [1.77, 0.359, 11.624], [4.787, 4.987, 13.253], [1.676, 6.366, 6.247], [2.551, 6.312, 10.046], [6.377, 7.798, 15.065], [9.79, 2.944, 9.393], [4.261, 6.503, 5.849], [3.281, 9.564, 9.74], [0.537, 7.4, 11.933], [0.707, 5.04, 6.596], [8.556, 10.056, 12.881], [0.707, 1.94, 7.625], [3.816, 1.516, 10.557], [5.08, 1.998, 7.693], [5.043, 7.753, 16.002], [9.079, 4.711, 23.109], [2.581, 0.55, 15.225], [6.956, 7.794, 18.598], [3.827, 2.124, 24.214], [7.327, 2.125, 24.216], [8.977, 10.362, 17.899], [5.576, 6.073, 24.589], [9.493, 1.881, 18.054], [0.338, 9.034, 19.585], [5.726, 3.631, 17.465], [8.866, 7.519, 20.852], [0.503, 0.499, 20.414], [0.323, 8.848, 22.832], [9.08, 3.269, 24.638], [3.827, 8.847, 22.83], [2.07, 9.12, 17.239], [2.935, 2.663, 12.615], [3.831, 6.125, 22.63], [7.494, 4.102, 14.225], [0.261, 5.928, 19.419], [7.321, 8.846, 22.831], [9.072, 9.96, 23.116], [7.325, 6.127, 22.63], [9.073, 0.825, 24.588], [2.054, 4.832, 21.043], [0.288, 7.357, 20.744], [5.575, 9.963, 23.119], [7.332, 3.597, 22.822], [2.076, 3.266, 24.632], [0.306, 3.905, 20.319], [5.651, 4.952, 20.953], [3.233, 7.2, 16.805], [7.252, 6.462, 15.164], [0.328, 6.127, 22.629], [5.58, 4.713, 23.107], [5.576, 0.828, 24.595], [0.324, 7.37, 24.219], [2.286, 10.128, 21.072], [3.826, 7.371, 24.219], [10.335, 3.786, 18.247], [9.071, 8.515, 24.643], [7.492, 5.207, 19.116], [3.87, 4.054, 17.373], [2.512, 7.48, 20.492], [7.136, 6.628, 20.414], [0.326, 2.124, 24.212], [2.075, 6.071, 24.585], [3.83, 3.595, 22.82], [2.075, 0.824, 24.586], [0.323, 0.876, 22.629], [8.845, 10.419, 20.924], [6.311, 3.654, 19.354], [7.322, 7.371, 24.22], [4.315, 8.506, 18.305], [2.79, 5.638, 14.085], [2.075, 9.958, 23.114], [3.892, 8.953, 20.228], [3.767, 5.772, 20.42], [5.171, 7.4, 20.598], [1.774, 2.236, 20.649], [1.873, 3.88, 14.84], [4.602, 2.688, 14.857], [3.833, 0.876, 22.631], [2.075, 8.514, 24.641], [3.689, 1.802, 20.62], [9.937, 7.533, 17.389], [7.323, 0.877, 22.632], [0.328, 3.596, 22.818], [5.572, 8.518, 24.648], [2.079, 4.71, 23.107], [9.076, 6.073, 24.587], [5.578, 3.271, 24.633], [3.063, 0.366, 17.164], [7.657, 2.105, 19.061], [5.826, 2.128, 20.761], [9.288, 5.999, 13.479], [6.111, 9.014, 17.586], [3.63, 0.527, 19.111], [7.123, 0.683, 20.412], [5.537, 10.07, 21.039], [2.695, 2.279, 14.545], [1.577, 5.726, 17.039], [0.783, 0.754, 18.312], [9.882, 2.111, 20.093], [4.733, 0.008, 16.702], [9.202, 4.619, 21.112], [3.739, 5.881, 18.397], [4.829, 7.955, 12.015], [10.466, 2.539, 11.833], [2.254, 7.198, 15.061], [8.627, 0.522, 14.168], [10.375, 5.629, 17.489], [5.759, 3.563, 13.694], [10.481, 9.972, 15.74], [2.873, 2.351, 16.882], [9.709, 2.015, 16.063], [3.435, 7.235, 12.734], [10.483, 9.338, 17.577], [3.907, 5.36, 15.835], [6.499, 10.401, 18.792]]}, "structure_after_r2SCAN": {"cell_angstrom": [10.5, 10.5, 30.0], "elements": "O O Si O O O O O O Si Si O Si Si Si O O O Si O O O Si O O O Si Si O O Si O O O Si O Si O O Si O O O O O Si O Si O Si Si O O Si Si Si O O O O O Si O O O O Si Si O O O O Hf O O Hf Hf O O Hf O O O Hf O O O O O O O O O Hf O O O Hf Hf O O Hf O Hf O O Hf O Hf O Hf O O O Hf O Hf Hf O O O O O Hf Hf O Hf Hf Hf Hf O O O O O O Hf O O O O Hf O O Nb O O O Nb O Nb O Nb O O O O O O Nb O O O Nb Nb O O O O Nb O O", "tags": "0111101110000010111110111110000101101110001000100110001101101110110101012112212111112221121122221122211112222121211112222211211211111122112222221111111111111111111111111111", "positions_angstrom": [[4.499, 5.243, 8.177], [1.852, 2.903, 10.019], [3.182, 2.888, 10.964], [4.158, 3.44, 19.459], [8.901, 8.404, 13.221], [5.368, 9.921, 8.007], [6.069, 7.861, 13.428], [9.874, 10.378, 11.913], [0.101, 5.456, 10.273], [0.792, 3.009, 8.827], [7.914, 2.068, 6.553], [8.447, 5.785, 8.686], [2.76, 0.124, 5.813], [0.438, 2.083, 6.042], [8.993, 5.632, 10.203], [2.792, 8.955, 5.399], [1.877, 5.077, 12.317], [8.603, 6.92, 11.106], [8.472, 5.268, 14.656], [8.45, 4.322, 11.031], [7.251, 8.825, 15.812], [0.823, 3.657, 5.658], [3.29, 0.049, 10.975], [6.128, 0.756, 10.0], [7.193, 10.194, 12.16], [8.185, 1.764, 11.029], [0.504, 0.98, 12.241], [3.788, 9.513, 8.2], [1.086, 4.467, 8.109], [6.609, 2.054, 5.548], [2.963, 7.455, 6.23], [5.058, 6.723, 10.447], [4.731, 3.863, 5.923], [5.981, 2.147, 12.286], [4.046, 5.601, 9.742], [4.02, 1.155, 5.394], [1.351, 6.035, 11.155], [0.727, 1.19, 13.855], [4.303, 9.768, 11.991], [8.201, 5.135, 7.229], [9.337, 1.757, 5.8], [6.716, 5.608, 6.66], [9.433, 4.991, 15.906], [8.079, 3.522, 7.257], [2.84, 0.066, 7.432], [6.01, 0.874, 8.422], [4.106, 4.152, 10.525], [5.057, 2.26, 6.08], [9.622, 5.495, 6.459], [9.246, 2.916, 10.879], [6.814, 1.082, 11.398], [3.342, 8.028, 7.707], [1.396, 0.926, 5.352], [5.08, 5.308, 6.648], [10.096, 0.713, 15.015], [9.538, 7.144, 12.444], [7.493, 1.018, 7.744], [1.821, 0.325, 11.583], [4.908, 4.893, 13.224], [1.676, 6.366, 6.247], [2.553, 6.233, 10.039], [6.475, 7.649, 15.009], [9.798, 2.92, 9.382], [4.261, 6.503, 5.849], [3.306, 9.512, 9.74], [0.58, 7.302, 11.924], [0.707, 5.04, 6.596], [8.64, 9.95, 12.874], [0.707, 1.94, 7.625], [3.837, 1.477, 10.474], [5.08, 1.998, 7.693], [5.171, 7.61, 15.979], [9.224, 4.638, 23.068], [2.698, 0.429, 15.189], [7.102, 7.636, 18.535], [3.973, 2.051, 24.174], [7.473, 2.052, 24.176], [9.124, 10.262, 17.844], [5.722, 6.0, 24.549], [9.64, 1.777, 18.011], [0.478, 8.94, 19.561], [5.841, 3.531, 17.415], [9.012, 7.403, 20.788], [0.647, 0.411, 20.383], [0.469, 8.774, 22.792], [9.225, 3.196, 24.598], [3.972, 8.773, 22.789], [2.216, 9.013, 17.219], [3.031, 2.593, 12.582], [3.976, 6.052, 22.59], [7.634, 3.922, 14.174], [0.414, 5.823, 19.361], [7.467, 8.772, 22.791], [9.217, 9.886, 23.075], [7.47, 6.054, 22.59], [9.218, 0.752, 24.548], [2.19, 4.758, 21.002], [0.434, 7.244, 20.698], [5.72, 9.89, 23.078], [7.477, 3.523, 22.782], [2.222, 3.193, 24.592], [0.442, 3.811, 20.284], [5.799, 4.841, 20.902], [3.354, 7.087, 16.775], [7.292, 6.276, 15.069], [0.473, 6.054, 22.589], [5.725, 4.64, 23.067], [5.721, 0.755, 24.555], [0.469, 7.297, 24.178], [2.454, 10.064, 21.018], [3.971, 7.298, 24.178], [10.485, 3.679, 18.202], [9.217, 8.442, 24.603], [7.638, 5.078, 19.066], [3.985, 3.942, 17.35], [2.664, 7.39, 20.444], [7.29, 6.499, 20.37], [0.471, 2.05, 24.172], [2.22, 5.998, 24.545], [3.975, 3.522, 22.78], [2.221, 0.751, 24.545], [0.469, 0.803, 22.589], [8.986, 10.334, 20.878], [6.448, 3.537, 19.296], [7.467, 7.297, 24.179], [4.462, 8.402, 18.263], [2.914, 5.514, 14.053], [2.22, 9.885, 23.073], [4.045, 8.844, 20.187], [3.909, 5.67, 20.38], [5.319, 7.294, 20.548], [1.92, 2.15, 20.611], [1.982, 3.752, 14.813], [4.731, 2.552, 14.793], [3.978, 0.803, 22.591], [2.22, 8.441, 24.601], [3.823, 1.694, 20.585], [10.108, 7.424, 17.357], [7.468, 0.803, 22.592], [0.473, 3.523, 22.778], [5.718, 8.444, 24.607], [2.224, 4.637, 23.067], [9.221, 6.0, 24.547], [5.723, 3.198, 24.593], [3.245, 0.236, 17.117], [7.794, 1.994, 19.003], [5.961, 2.017, 20.705], [9.362, 5.866, 13.433], [6.264, 8.868, 17.535], [3.786, 0.444, 19.047], [7.258, 0.578, 20.362], [5.681, 9.981, 21.001], [2.813, 2.161, 14.522], [1.7, 5.599, 16.98], [0.919, 0.657, 18.279], [10.025, 2.018, 20.048], [4.907, -0.116, 16.628], [9.345, 4.544, 21.066], [3.846, 5.775, 18.361], [4.866, 7.924, 11.985], [10.478, 2.467, 11.834], [2.402, 7.091, 15.015], [8.735, 0.412, 14.161], [10.498, 5.51, 17.438], [5.871, 3.455, 13.653], [10.627, 9.861, 15.704], [3.031, 2.222, 16.813], [9.844, 1.911, 16.024], [3.487, 7.162, 12.683], [10.631, 9.232, 17.55], [4.018, 5.231, 15.8], [6.657, 10.25, 18.748]]}, "run_times": ["melt and quench of 2 cells with the learned potential PET-MAD, 64 runs (172 atoms): 2,460 to 5,323 s each on 4 vCPUs (AMD EPYC, Intel Xeon).", "r²SCAN relaxation, 128 runs (172 atoms): 103 to 619 s each on 16 vCPUs (AMD EPYC, Intel Xeon).", "HSE06 single point, 4 runs (172 atoms): 422 to 573 s each on 16 vCPUs (AMD EPYC)."]}